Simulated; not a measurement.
{"formula": "Rb2CaSn2S4", "space_group": "C2/m", "property": "electric field gradients and quadrupole couplings", "method": {"name": "r²SCAN+rVV10", "program": "dft", "known_error": "In our tests on 74 crystals, 83 quadrupole couplings of various elements lay typically 10% from the measured ones, and within 25% four times in five, though small ones can be far off."}, "notes": ["The gradients are for atoms at rest. Vzz is the tensor's principal value of largest size. A coupling is the size of eQVzz/h, for the isotope's tabulated quadrupole moment Q (Stone, IAEA, INDC(NDS)-0833, 2021). A site's number counts its element's sites in the structure's order.", "Spin–orbit coupling is left out, which can move the gradients at and beside Sn. In our tests it moved some heavy elements' by next to nothing, and Bi's in Bi₂Se₃ by over half.", "The remaining notes are on the crystal's structure and ground state.", "The gap in r²SCAN+rVV10 is typically 20 to 30% too narrow, by our tests."], "caution": "Some of these results are doubtful; see the notes after them.", "values": {"sites": {"Rb": {"Vzz_1e21_V_per_m2": -4.54, "asymmetry": 0.57, "Vzz_axis": "along c", "isotope": "87Rb", "quadrupole_coupling_size_MHz": 14.7, "highest_NQR_line_MHz": 7.72}, "Ca": {"Vzz_1e21_V_per_m2": -1.0, "asymmetry": 0.32, "isotope": "43Ca", "quadrupole_coupling_size_MHz": 0.983, "highest_NQR_line_MHz": 0.208}, "Sn": {"Vzz_1e21_V_per_m2": -14.6, "asymmetry": 0.05}, "S1": {"Vzz_1e21_V_per_m2": 7.26, "asymmetry": 0.95, "isotope": "33S", "quadrupole_coupling_size_MHz": 12.2, "highest_NQR_line_MHz": 6.94}, "S2": {"Vzz_1e21_V_per_m2": 10.2, "asymmetry": 0.23, "isotope": "33S", "quadrupole_coupling_size_MHz": 17.1, "highest_NQR_line_MHz": 8.65}}}, "structure": {"cell": {"a": 17.164, "b": 4.036, "c": 8.418, "beta": 118.05}, "sites": [["Rb", "4i", 0.1137, 0, 0.5399], ["Ca", "2a", 0, 0, 0], ["Sn", "4i", 0.3066, 0, 0.9453], ["S", "4i", 0.1814, 0, 0.2433], ["S", "4i", 0.4603, 0, 0.1979]], "relaxed_in": "r²SCAN+rVV10", "starting_structure": "a calculated one from the Alexandria database"}, "ground_state": {"method": "r²SCAN+rVV10", "program": "dft", "energy_above_hull_meV_per_atom": 33, "magnetic_order": "none"}, "notes_on_the_results": {"notes": ["Where the asymmetry is near 1, Vzz's sign and axis say little."]}, "run_times": {"this_property": ["r²SCAN+rVV10 single point with electric field gradients (9 atoms, 160 k-points): 31 s on 4 vCPUs (Intel Xeon)."]}}